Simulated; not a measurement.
{"formula": "Cr2CoIr", "space_group": "Pmm2", "property": "relaxed structure and formation energy", "method": {"name": "r²SCAN", "program": "dft", "known_error": "On magnetic metals in our tests, it missed measured formation enthalpies by 0.08 eV per atom and volumes by 2% on average. Its competing phases and elements may have used any of our builds. Put on one zero, their energies agreed within 0.13 meV per atom in nine of ten, but about one magnetic run in fifty ended in another state."}, "notes": ["A learned potential took the relaxation's first steps, and DFT finished it. No distortion of lower symmetry was looked for, except any that an order of spins or orbitals brings, so the crystal may be unstable against one.", "The values with spin–orbit coupling rest on a further run, with no atom moved and the spins started along c. All the others leave it out.", "The hull is built from a list of measured and predicted phases of these elements, in the same method. Most of those were relaxed by a learned potential and then loosely by DFT, which in a few left the potential's cell as it was.", "In our tests the cohesive energies of 22 transition metals missed by 0.4 eV per atom on average, and a compound carries its elements' errors in proportion.", "The states at the Fermi level are averaged over about 0.1 eV.", "A label such as Cr1 counts that element's sites, in the structure's order.", "The formation energy is relative to antiferromagnetic bcc Cr, ferromagnetic fcc Co (lower in r²SCAN than its usual form) and fcc Ir.", "Our list of phases has no other structure of this formula, so none was compared.", "r²SCAN puts the magnetic metals Cr, Fe and Co too low in energy beside many of their compounds, so one that has been made can seem unstable, most of all where that element is among its competing phases. In our tests, the formation energies of CoSb, Co₂P, Zr₂Co, HfCo₂, FeGe, FeSi and Cr₃Si lay about 0.1 to 0.2 eV per atom above measured ones, but those of Pt's alloys with Cr or Fe (CrPt₃, FePt, FePt₃ and Fe₃Pt) lay about as far below.", "r²SCAN can give a metal moments that are too large, or that the real one lacks, and can choose the wrong order.", "r²SCAN's large moments on Cr made several metals' volumes over 5% too large in our tests."], "caution": "Some of these results are doubtful; see the notes after them.", "values": {"formation_energy_eV_per_atom": 0.014, "energy_above_hull_meV_per_atom": 139, "cohesive_energy_eV_per_atom": 4.69, "band_gap_eV": 0.0, "states_at_fermi_level_per_eV_per_atom": 0.67, "unenhanced_sommerfeld_coefficient_mJ_per_K2_per_mol_of_atoms": 1.59, "density_g_per_cm3": 11.48, "volume_Å3_per_atom": 12.84, "magnetic_order": "antiferromagnetic", "kind_of_order_is_decided_in_this_method": true, "net_moment_μB_per_formula_unit": 0.0, "formation_energy_with_spin_orbit_eV_per_atom": 0.012, "band_gap_with_spin_orbit_eV": 0.0, "states_at_fermi_level_with_spin_orbit_per_eV_per_atom": 0.67, "dimensions_of_bonding": 3, "is_polar": true, "nearest_neighbours_Å": {"Cr–Co": 2.58, "Cr–Ir": 2.6}, "neighbours": {"Cr1": "4 Ir at 2.60 Å, 4 Co (2 at 2.61 and 2 at 2.67 Å) and 4 Cr (2 at 2.61 and 2 at 2.69 Å) [anticuboctahedron]", "Cr2": "4 Co at 2.58 Å, 4 Ir (2 at 2.61 and 2 at 2.67 Å) and 4 Cr (2 at 2.61 and 2 at 2.69 Å) [anticuboctahedron]", "Co": "8 Cr (4 at 2.58, 2 at 2.61 and 2 at 2.67 Å), 2 Ir at 2.61 Å and 2 Co at 2.69 Å [anticuboctahedron]", "Ir": "8 Cr (4 at 2.60, 2 at 2.61 and 2 at 2.67 Å), 2 Co at 2.61 Å and 2 Ir at 2.69 Å [anticuboctahedron]"}, "lowest_mixture_of_other_formulas": [{"formula": "CrIr", "space_group": "Pmma", "share_of_atoms": 0.5, "formation_energy_eV_per_atom": -0.249, "structure_is_by_analogy": true}, {"formula": "Co", "share_of_atoms": 0.25}, {"formula": "Cr", "share_of_atoms": 0.25}], "energy_above_that_mixture_meV_per_atom": 139}, "structure": {"cell": {"a": 2.693, "b": 4.196, "c": 4.544}, "sites": [["Cr", "1a", 0, 0, 0], ["Cr", "1b", 0, 0.5, 0.343], ["Co", "1c", 0.5, 0, 0.4918], ["Ir", "1d", 0.5, 0.5, 0.8348]], "relaxed_in": "r²SCAN", "before_relaxation": {"source": "a calculated one from the Alexandria database", "space_group": "Pmm2", "cell": {"a": 2.624, "b": 4.106, "c": 4.509}, "sites": [["Cr", "1a", 0, 0, 0], ["Cr", "1b", 0, 0.5, 0.3292], ["Co", "1c", 0.5, 0, 0.469], ["Ir", "1d", 0.5, 0.5, 0.8265]]}}, "notes_on_the_results": {"notes": ["In its magnetic order, a distortion strains the crystal by up to 0.3% and shifts atoms by up to 0.04 Å, which is averaged out in the structure that is given."]}, "run_times": {"relaxation_and_ground_state": ["The learned potential PET-OMat, first guess at the structure, which DFT may not use (4 atoms): 7 s on 4 vCPUs (AMD EPYC).", "r²SCAN single point, 2 runs (4 atoms, spin-polarised): 71 s (200 k-points) and 4.2 min (600 k-points, light settings) on 4 vCPUs (Intel Xeon).", "r²SCAN relaxation, 9 runs (spin-polarised): from 21 s (8 atoms, 392 k-points, 4 steps) to 1.9 min (8 atoms, 360 k-points, 16 steps) on 16 vCPUs (Intel Xeon), summing to 6.8 min.", "r²SCAN relaxation, 4 runs (4 atoms): from 16 s (770 k-points, 4 steps) to 41 s (648 k-points, spin-polarised, 7 steps) on 4 vCPUs (Intel Xeon), summing to 2.0 min.", "r²SCAN single point, 24 runs (light settings): from 10 s (4 atoms, 588 k-points, spin-polarised) to 78 s (8 atoms, 288 k-points, spin-polarised) on 4 vCPUs, summing to 14 min.", "r²SCAN single point, 4 runs (8 atoms, spin-polarised): from 19 s (288 k-points, light settings) to 3.2 min (2,048 k-points) on 16 vCPUs (Intel Xeon), summing to 4.8 min.", "r²SCAN single point with band energies (8 atoms, 2,048 k-points, bands at 540 k-points, spin-polarised): 91 s on 16 vCPUs (Intel Xeon).", "r²SCAN single point with density of states (8 atoms, 200 k-points, 1,600-point k-mesh for the density of states, spin-polarised): 27 s on 16 vCPUs (Intel Xeon).", "r²SCAN+SOC single point with density of states (8 atoms, 200 k-points, 1,600-point k-mesh for the density of states): 80 s on 16 vCPUs (Intel Xeon).", "Together these used 5.4 vCPU-hours."]}}